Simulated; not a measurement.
{"fragment": "SiI2", "formula": "SiI2", "covered_by": "O*, 9 in the cell, or 7.7 a nm²", "face": "CoSi(100)", "about": "Part of a network of reactions for the thermal atomic layer deposition of CoSi on itself. The slab was cut from the crystal at rev-vdW-DF2's lattice (a = 4.419 Å), and is 7.5 Å thick, with its lowest 50% of atoms held and Co and Si outermost. In rev-vdW-DF2 it had the lowest surface energy, by only 1 to 3%, of 29 endings of 6 low-index faces that aren't polar, each in its smallest cell, at chemical potentials midway between those of the film's equilibria with its two neighbouring solids. In rev-vdW-DF2's tests of this slab with Cl, CO and an adatom, a finer k-mesh than the energies' moved an energy of adsorption by up to 0.008 eV (0.5%), a wider cell (where the site was the same) by 0.005 eV (0.3%), and more held layers by 0.01 eV (0.7%), where the percentages are of those energies' mean size. The clean slab has no moment in rev-vdW-DF2, but r²SCAN+rVV10 has a magnetic state that is 20 meV an atom lower, which isn't used.", "method": "Plane-wave PAW DFT in our DFT code. rev-vdW-DF2 made the structures and vibrations, from starts that learned potentials proposed, and r²SCAN+rVV10, optB88-vdW and RPBE are single points on those structures. optB88-vdW is close kin to rev-vdW-DF2, so their agreement shows little. RPBE has no dispersion, so it binds large fragments too weakly, to the slab and to each other. A star marks what is adsorbed. Energies are electronic, with no zero-point energy unless they say so. PET-MAD ran with D3 dispersion. The slab is Co48Si48, with its lowest 48 atoms held, in a cell of 1.17 nm² by 22.5 Å, with a dipole correction. Its k-mesh is 2×2 shifted for structures and 3×3 for energies, which are extrapolated from a Gaussian smearing of 0.2 eV. Each energy had a search for lower electronic states. rev-vdW-DF2's also tested for a magnet, and the other methods have spin only where it found one. In a bond or a structure the slab's atoms are marked (s) and the layer's (l), and z is from the slab's highest atom under the layer alone. Atoms count as bonded within 1.22 times the sum of their covalent radii plus 0.1 Å, and hollows of different stacking aren't told apart. Wavenumbers are with the slab held still, so by the reduced mass the stretch of a bond to one of its atoms is too low, by up to about half where that atom is much the lighter. The layer is held still too, so the stretch of a heavy atom's bond to one of its light atoms can be several times too low. The layer's copies are spectators, and whatever the equation names is added to them. Every structure has that same count, which stay whole on the slab but are arranged anew, and its energy is taken against the layer alone, as its own search arranged it, which needn't be the lowest way. What is added can squeeze the spectators into the rest of a small cell, which can cost more than on a wide face at this coverage. Only a metal atom that is added, bare or in a complex, may bond to spectators, and not if one of its ligands is their like. Any other bond to one counts as another species, and so as another step. Whether such a layer would form, or last at a process's temperature, isn't tested here.", "the_layer_alone_in_rev-vdW-DF2": {"copies_by_their_bonds": {"O to 1 Co and 2 Si": 6, "O to 2 Co and 1 Si": 2, "O to 1 Co and 1 Si": 1}}, "known_errors": ["Against 9 binding energies of H, O and small molecules on Ru, Rh and Ir, derived from measurements, the mean absolute error was 0.33 eV (29% of the mean size) in rev-vdW-DF2, 0.49 (43%) in r²SCAN+rVV10, 0.33 (29%) in optB88-vdW and 0.29 (25%) in RPBE. In rev-vdW-DF2, all of them were too strong. RPBE's error is mostly that of NH₃ and two alkanes, which it binds too weakly or not at all. In rev-vdW-DF2, 7 differences between them of over 0.2 eV (0.61 on average) were 25% off, and 100% had the right sign. So rev-vdW-DF2 missed our pass mark (0.2 eV and 25%, with differences under 50% off and 85% right in sign). Trends between faces are barely tested. No measured case had a halogen, a precursor or a large ligand, or was on Mo or a compound.", "That check is of clean faces. Among spectators only two values were checked, water's binding among O on Ru and CO's barrier to burning among O on Rh (with 0.44 of a layer, against the measured 0.5), and the mean absolute error was 0.18 eV (20% of the mean size) in rev-vdW-DF2, 0.33 (37%) in r²SCAN+rVV10, 0.18 (21%) in optB88-vdW and 0.27 (30%) in RPBE. These are too few for a pass.", "A lower arrangement may exist. A fragment that is no step's reactant has seldom had such a start.", "Of 161 random states and tops on covered faces, a search twice as long from another seed found one lower by over 0.1 eV for 29 (18%), by 1.12 eV at most, and only a higher one for 25. It found one for 1 of the 2 that had none.", "In 14 random cases with no spin in the narrower cells, VASP's r²SCAN+rVV10 gave the saddles' heights over their two ends within 0.008 eV of this program's on average (1.0% of their mean size), and 0.04 eV at worst."], "search": "The learned potential PET-MAD relaxed 56 starts, and then 32 changes to the lowest. Some were set aside, as it bonded to a spectator (14 starts); it broke up (6 starts). Another learned potential relaxed the lowest again. DFT relaxed 2 of the proposed structures.", "reaction": "SiI2(g) → SiI2*", "its_energy_eV": {"covered": {"rev-vdW-DF2": -3.09, "r²SCAN+rVV10": -3.62, "optB88-vdW": -3.13, "RPBE": -1.44, "range": "2.18 eV, 77% of their mean size (0.53 eV without RPBE)", "signs": "agree"}, "clean": {"rev-vdW-DF2": -3.59, "r²SCAN+rVV10": -4.02, "optB88-vdW": -3.42, "RPBE": -2.39}}, "rise_from_the_clean_face_eV": {"rev-vdW-DF2": 0.5, "r²SCAN+rVV10": 0.39, "optB88-vdW": 0.3, "RPBE": 0.96, "range": "0.66 eV, 123% of their mean size (0.20 eV without RPBE)", "signs": "agree"}, "in_rev-vdW-DF2": {"bonded": "I to 1 Co; Si to 2 Co and 2 Si; I to 1 Co and 1 Si", "bonded_on_the_clean_face": "I to 1 Co; Si to 2 Co and 2 Si; I to 1 Co and 1 Si", "bonds_to_the_slab_Å": {"I1–Co(s)": [2.63], "Si2–Co(s)": [2.2, 2.31], "Si2–Si(s)": [2.66, 2.84], "I3–Co(s)": [2.58], "I3–Si(s)": [2.94]}, "own_bonds_Å": {"I1–Si2": 2.69, "Si2–I3": 2.94}, "bader_charge_e": 0.2, "bader_charges_e": {"I1": -0.21, "Si2": 0.61, "I3": -0.2}, "work_function_eV": {"the_layer_alone": 5.78, "with_it": 5.37}, "moment_of_the_cell_μB": {"the_layer_alone": 1.09, "with_it": 0.37}, "wavenumbers_cm-1": "42 44 55 60 96 112 204 229 336", "to_the_nearest_spectators_Å": ["I1–O(l) 3.46", "Si2–O(l) 3.50", "I3–O(l) 3.70"], "structure_Å": "I1 0.00 0.00 2.32; Si2 -0.84 2.25 1.13; I3 0.17 4.81 2.18; Co(s) 0.16 -0.55 -0.25; Co(s) -0.24 1.98 -1.08; Si(s) -1.92 0.33 -0.35; Si(s) 1.19 3.62 -0.31; Co(s) -2.54 2.51 -0.24; Co(s) 0.15 5.61 -0.27; O(l) 2.80 1.24 0.71; O(l) -4.29 2.14 0.53; O(l) -3.10 5.74 0.71"}, "doubts": ["Some of these results are doubtful; see the notes after them."], "notes_on_the_results": {"doubts": ["SiI2*, with the layer, moves an atom of the slab by about 0.9 Å, so it doesn't simply lie on the face as that was cut.", "SiI2* has a moment, but r²SCAN+rVV10 would make the whole slab a magnet. So that method ran without spin, and its energy includes rev-vdW-DF2's change with spin, of -0.02 eV.", "In rev-vdW-DF2 1 of 3 starts of SiI2* on the clean face didn't stay as they were. The lowest of those became SiI* + I*, 0.21 eV above the given state, which may be short-lived.", "The layer alone has a moment, but r²SCAN+rVV10 would make the whole slab a magnet. So that method ran without spin, and its energy includes rev-vdW-DF2's change with spin, of -0.02 eV."]}, "run_times": ["a search for a fragment's layers with the learned potential PET-MAD (124 atoms): 7,190 s on 16 vCPUs (AMD EPYC).", "anneals by molecular dynamics, and relaxations with a learned potential, and not DFT (105 atoms): 126 s on one shared H100.", "relaxations with a learned potential, and not DFT, 2 runs (105 to 108 atoms): 1 to 2 s each on one shared H100.", "rev-vdW-DF2 relaxation of a slab in our DFT code, 7 runs (105 to 108 atoms): 70 to 155 s each on 16 vCPUs (AMD EPYC, Intel Xeon).", "rev-vdW-DF2 single point on a slab in our DFT code, with a search for lower electronic states, 5 runs (105 to 108 atoms): 34 to 1,282 s each on 16 vCPUs (AMD EPYC, Intel Xeon).", "a search for a fragment's poses with the learned potential PET-MAD (99 atoms): 740 s on 16 vCPUs (AMD EPYC).", "a search for a fragment's poses among spectators with the learned potential PET-MAD (108 atoms): 412 s on 16 vCPUs (AMD EPYC).", "r²SCAN+rVV10 single point on a slab in our DFT code, with a search for lower electronic states, 2 runs (105 to 108 atoms): 172 to 197 s each on 16 vCPUs (AMD EPYC).", "optB88-vdW single point on a slab in our DFT code, with a search for lower electronic states, 2 runs (105 to 108 atoms): 462 to 798 s each on 32 vCPUs (AMD EPYC, Intel Xeon).", "RPBE single point on a slab in our DFT code, with a search for lower electronic states, 2 runs (105 to 108 atoms): 582 to 1,242 s each on 32 vCPUs (AMD EPYC, Intel Xeon).", "rev-vdW-DF2 force constants of an adsorbate by finite differences in our DFT code (108 atoms): 261 s on 16 vCPUs (AMD EPYC)."]}